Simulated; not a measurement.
{"formula": "HIO3", "space_group": "P2_12_12_1", "property": "Seebeck coefficient against doping and temperature", "of": {"carriers": "holes"}, "method": {"name": "Boltzmann equation at a constant relaxation time, on HSE06's bands with spin–orbit coupling, as our own script fitted them to its levels and r²SCAN's", "program": "The DFT code and BoltzTraP2 26.3.1", "known_error": "In our only tests with gaps over 1 eV in r²SCAN, on three oxides and TiCoSb, whose gaps reach 2.2 eV, it fell short of all 14 measured coefficients, typically by a third."}, "notes": ["BoltzTraP2 interpolated the bands from 116 k-points that symmetry leaves distinct, and misses further points near the edges by about 1 meV.", "Each mass is that of one parabolic band with as many holes and the same conductivity or Seebeck coefficient.", "The values without an axis are for grains of all orientations side by side.", "While one sign of carrier conducts, the coefficient depends on how the relaxation time changes with energy, and not on its length. The second set of values has scattering in proportion to the density of states, which in doped crystals missed measurements by more, nearly always falling short, and sometimes had the wrong sign.", "Doping only moves the Fermi level in the static crystal's bands, which is crude at 10²¹ per cm³. Phonon drag and polarons are left out, and whether the crystal can be so doped or so heated isn't calculated.", "The remaining notes are on the crystal's structure and ground state.", "The gap in r²SCAN+rVV10 is typically 20 to 30% too narrow, by our tests.", "With spin–orbit coupling a gap in r²SCAN+rVV10 is usually too narrow, so it needn't be nearer the real one than the gap without."], "caution": "Some of these results are doubtful; see the notes after them.", "structure": {"cell": {"a": 5.449, "b": 5.782, "c": 7.587}, "sites": [["H", "4a", 0.2411, 0.1755, 0.3678], ["I", "4a", 0.2102, 0.5916, 0.338], ["O", "4a", 0.0724, 0.9748, 0.2566], ["O", "4a", 0.1, 0.6657, 0.5538], ["O", "4a", 0.16, 0.6968, 0.9203]], "relaxed_in": "r²SCAN+rVV10", "starting_structure": "a measured one, of the deuterated compound, from the Crystallography Open Database"}, "values": {"net_doping_per_cm3": [1e+18, 1e+19, 1e+20, 1e+21], "seebeck_coefficient_microvolt_per_K": {"300 K": [621, 424, 240, 95], "600 K": [731, 533, 338, 157], "900 K": [781, 583, 385, 194]}, "seebeck_coefficient_with_scattering_by_density_of_states_microvolt_per_K": {"300 K": [518, 322, 141, 46], "600 K": [643, 445, 252, 93], "900 K": [710, 512, 316, 135]}, "seebeck_coefficient_by_axis_microvolt_per_K": {"a": {"300 K": [602, 405, 220, 87], "600 K": [713, 515, 320, 142], "900 K": [765, 566, 369, 179]}, "b": {"300 K": [636, 440, 255, 105], "600 K": [747, 549, 352, 169], "900 K": [793, 594, 397, 203]}, "c": {"300 K": [616, 419, 233, 80], "600 K": [715, 517, 321, 138], "900 K": [766, 568, 371, 180]}}, "conductivity_over_relaxation_time_1e18_per_ohm_m_s": {"300 K": [0.012, 0.12, 1.2, 8.9], "600 K": [0.0089, 0.089, 0.87, 7.5], "900 K": [0.0069, 0.069, 0.68, 6.1]}, "conductivity_over_relaxation_time_by_axis_1e18_per_ohm_m_s": {"a": {"300 K": [0.013, 0.12, 1.1, 7.3], "600 K": [0.0077, 0.076, 0.74, 5.9], "900 K": [0.0055, 0.055, 0.54, 4.6]}, "b": {"300 K": [0.017, 0.17, 1.7, 15], "600 K": [0.014, 0.14, 1.4, 13], "900 K": [0.012, 0.12, 1.2, 11]}, "c": {"300 K": [0.0074, 0.073, 0.69, 4.9], "600 K": [0.0048, 0.048, 0.47, 3.8], "900 K": [0.0035, 0.035, 0.34, 2.9]}}, "fermi_level_below_the_valence_band_top_eV": {"300 K": [-0.12, -0.06, 0.01, 0.1], "600 K": [-0.31, -0.19, -0.07, 0.07], "900 K": [-0.53, -0.35, -0.17, 0.03]}, "conductivity_mass_in_electron_masses": {"300 K": [2.3, 2.3, 2.4, 3.2], "600 K": [3.2, 3.2, 3.2, 3.8], "900 K": [4.1, 4.1, 4.1, 4.6]}, "seebeck_mass_in_electron_masses": {"300 K": [2.7, 2.7, 2.9, 3.4], "600 K": [3.2, 3.2, 3.2, 3.3], "900 K": [3.1, 3.1, 3.1, 3.0]}, "highest_power_factor_over_relaxation_time_1e10_W_per_m_K2_s": {"300 K": 9.1, "600 K": 18, "900 K": 23}, "doping_at_that_power_factor_per_cm3": {"300 K": 5e+20, "600 K": 9e+20, "900 K": 1e+21}, "seebeck_coefficient_at_that_power_factor_microvolt_per_K": {"300 K": 136, "600 K": 168, "900 K": 194}, "gap_of_these_bands_eV": 4.27}, "ground_state": {"method": "r²SCAN+rVV10", "program": "dft", "energy_above_hull_meV_per_atom": 0, "magnetic_order": "none"}, "notes_on_the_results": {"notes": ["The bands are r²SCAN's, corrected by a fit to HSE06's own levels at 38 k-points. Near the edges the fit misses a point that is left out of it by about 4 meV, on average.", "The bands have a gap of 4.27 eV, against a gap of 3.42 eV in r²SCAN with spin–orbit coupling.", "Within 0.3 eV of their top, the valence bands have maxima at a point near k = (0.24, 0, 0) (2 valleys, in one spin–orbit branch), at a point near k = (0.22, 0, 0) (2 valleys, in one spin–orbit branch, 0.04 eV lower), at the zone-boundary point k = (0, 0, 0.5) (one valley, in one spin–orbit branch, 0.10 eV lower), at the zone-boundary point k = (0, 0, 0.5) (one valley, 0.13 eV lower) and further off at other points. Here k is in the reciprocal axes of the conventional cell. Valleys with a barrier of under 15 meV between them count as one. Where the coupling parts the spins, a valley that is named for a point may lie beside it.", "The highest power factor is sought among the dopings of 10¹⁷ to 10²¹ per cm³ that give the coefficient the carriers' own sign, and leave the Fermi level within 0.5 eV of the gap. At 900 K it is still rising at one of those limits.", "The remaining notes are on the crystal's structure and ground state.", "Its volume ends 5% smaller than in the measured structure from which it began. The calculation leaves out thermal and zero-point expansion."]}, "run_times": {"this_property": ["r²SCAN single point, 2 runs (20 atoms): 15 s (36 k-points) and 27 s (160 k-points) on 4 vCPUs (AMD EPYC).", "r²SCAN single point with band energies (20 atoms, 36 k-points, bands at 73 k-points): 13 s on 16 vCPUs (AMD EPYC).", "r²SCAN single point with band energies, 2 runs (20 atoms, 36 k-points): 13 s (bands at 7 k-points) and 18 s (bands at 18 k-points) on 4 vCPUs (AMD EPYC).", "r²SCAN+SOC single point with band energies, 4 runs (20 atoms, 36 k-points): from 7 s (bands at 9 k-points) to 82 s (bands at 103 k-points) on 16 vCPUs, summing to 2.3 min.", "Gaussian-process model of a hybrid's correction to the bands, 3 runs: 1 to 2 s each on 4 vCPUs (AMD EPYC), summing to 5 s.", "HSE06+SOC single point with band energies, 3 runs (20 atoms, 3×3×3 k-mesh, light settings): from 1.7 min (bands at 12 k-points) to 4.5 min (bands at 9 k-points) on 16 vCPUs, summing to 8.4 min.", "BoltzTraP2, band interpolation and Boltzmann transport (20 atoms, 26 bands, 116 irreducible k-points): 11 s on 4 vCPUs (AMD EPYC).", "BoltzTraP2, band interpolation and search for valleys (20 atoms, 26 bands, 116 irreducible k-points): 2 s on 4 vCPUs (AMD EPYC).", "Together these used 3.0 vCPU-hours."]}}